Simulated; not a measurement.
{"fragment": "SiHBr2", "formula": "SiHBr2", "face": "C54-TiSi₂(131)", "about": "Part of a network of reactions for the thermal atomic layer deposition of TiSi2 on itself. The slab was cut from the crystal at rev-vdW-DF2's lattice (a = 4.805, b = 8.267, c = 8.541 Å), and is 7.5 Å thick, with its lowest 50% of atoms held and Si and Ti outermost. In rev-vdW-DF2 its surface energy is 10% above that of the lowest face that was tried, (111), at chemical potentials midway between those of the film's equilibria with its two neighbouring solids. In rev-vdW-DF2's tests of this slab with Cl, CO and an adatom, a finer k-mesh than the energies' moved an energy of adsorption by up to 0.01 eV (0.8%), a wider cell (where the site was the same) by 0.008 eV (0.5%), and more held layers by 0.01 eV (0.7%), where the percentages are of those energies' mean size. By rev-vdW-DF2's static energies this ending would take up more Si even at the film's Si-poor limit, so a lone fragment here binds to a face that would probably be partly covered. The film is taken to be this form of the crystal, though it may grow in another, or be amorphous.", "method": "Plane-wave PAW DFT. rev-vdW-DF2 made the structures and vibrations, from starts that learned potentials proposed, and r²SCAN+rVV10, optB88-vdW and RPBE are single points on those structures. optB88-vdW is close kin to rev-vdW-DF2, so their agreement shows little, and RPBE has no dispersion, so it binds large fragments too weakly. A star marks what is adsorbed. Each fragment is alone in its cell on a clean face, where a film that grows is crowded and rough. Energies are electronic, with no zero-point energy unless they say so. The slab is Ti24Si48, with its lowest 36 atoms held, in a cell of 1.11 nm² by 25 Å, with a dipole correction. Its k-mesh is 2×2 shifted for structures and 3×3 shifted for energies, which are extrapolated from a Gaussian smearing of 0.2 eV. Each energy had a search for lower electronic states. rev-vdW-DF2's also tested for a magnet, and the other methods have spin only where it found one. Free molecules and solids were relaxed in rev-vdW-DF2 too, in cells and meshes of their own, and each method has one cutoff for them and the slab. Atoms count as bonded within 1.22 times the sum of their covalent radii plus 0.1 Å, and hollows of different stacking aren't told apart. Wavenumbers are with the slab held still, so by the reduced mass the stretch of a bond to one of its atoms is too low, by up to about half where that atom is much the lighter.", "search": "The learned potential PET-MAD relaxed 112 starts, which were made by docking it at random sites. It then tried 64 changes to the lowest. Another learned potential relaxed 144 more starts. DFT relaxed 4 of the proposed structures.", "known_errors": ["Against 9 binding energies of H, O and small molecules on Ru, Rh and Ir, derived from measurements, the mean absolute error was 0.33 eV (29% of the mean size) in rev-vdW-DF2, 0.49 (43%) in r²SCAN+rVV10, 0.33 (29%) in optB88-vdW and 0.29 (25%) in RPBE. In rev-vdW-DF2, all of them were too strong. RPBE's error is mostly that of NH₃ and two alkanes, which it binds too weakly or not at all. In rev-vdW-DF2, 7 differences between them of over 0.2 eV (0.61 on average) were 25% off, and 100% had the right sign. So rev-vdW-DF2 missed our pass mark (0.2 eV and 25%, with differences under 50% off and 85% right in sign). Trends between faces are barely tested. No measured case had a halogen, a precursor or a large ligand, or was on Mo or a compound.", "A random 75 early fragments were searched again, about three times as hard and from another seed. In rev-vdW-DF2 that found a state over 0.1 eV lower (3% of a mean formation energy) in 6 of them, by at most 0.8 eV. The larger ones among them had had about 50 to 65 starts on PET-MAD, where later ones have 112."], "first_starts_that_became_something_else_on_PET-MAD": {"SiHBr* + Br*": 34, "SiH* + 2 Br*": 33}, "formation_energy_eV": {"reaction": "2 HBr(g) + SiH4(g) → SiHBr2* + 2.5 H2(g)", "rev-vdW-DF2": -3.77, "r²SCAN+rVV10": -3.78, "optB88-vdW": -3.79, "RPBE": -2.56, "range": "1.23 eV, 35% of their mean size (0.02 eV without RPBE)", "signs": "agree"}, "in_rev-vdW-DF2": {"bonded": "Br to 1 Ti (×2); Si to 1 Si and 2 Ti", "bonds_to_the_slab_Å": {"Br1–Ti(s)": [2.67], "Si2–Ti(s)": [2.53, 2.96], "Si2–Si(s)": [2.84], "Br4–Ti(s)": [2.51]}, "own_bonds_Å": {"Br1–Si2": 2.51, "Si2–H3": 1.5, "Si2–Br4": 2.62}, "bader_charge_e": -0.77, "bader_charges_e": {"Br1": -0.58, "Si2": 0.96, "H3": -0.61, "Br4": -0.54}, "work_function_eV": {"clean": 4.38, "with_it": 4.66}, "d_band_centre_of_the_bonded_atoms_when_clean_eV": 1.04, "largest_move_of_a_slab_atom_Å": 0.17, "wavenumbers_cm-1": "45 54 66 93 112 139 182 184 259 623 633 2076", "poses_and_their_eV_above_it_on_the_structures_mesh": [["Br to 1 Ti (×2); Si to 1 Si and 2 Ti", 0.0], ["Br to 1 Ti; Si to 1 Si and 2 Ti; H to 1 Ti", 0.31], ["Br to 1 Ti; Si to 2 Si and 1 Ti; Br to 2 Ti", 0.55]], "structure_Å": "Br1 0.00 0.00 2.41; Si2 2.42 0.19 1.74; H3 2.91 -0.18 3.11; Br4 2.44 2.69 2.55; Ti(s) -1.12 -0.56 0.04; Ti(s) 3.37 -0.29 -0.55; Ti(s) 2.51 2.62 0.04; Si(s) 1.34 -1.72 -0.07"}, "doubts": ["Some of these results are doubtful; see the notes after them."], "notes_on_the_results": {"doubts": ["In DFT 1 of its 4 starts didn't stay whole, and the lowest of those became SiHBr* + Br*, so this minimum may be a high and short-lived one, whose energy is no guide to how strongly the face binds it."]}, "run_times": ["a search for a fragment's poses with the learned potential PET-MAD (76 atoms): 359 s on 16 vCPUs (Intel Xeon).", "relaxations with a learned potential, and not DFT (76 atoms): 27 s on one shared H100.", "rev-vdW-DF2 relaxation of a slab, 5 runs (72 to 76 atoms): 31 to 209 s each on 16 vCPUs (AMD EPYC, Intel Xeon).", "rev-vdW-DF2 single point on a slab, with a search for lower electronic states, 3 runs (72 to 76 atoms): 14 to 373 s each on 16 vCPUs (AMD EPYC, Intel Xeon).", "r²SCAN+rVV10 single point on a slab, with a search for lower electronic states, 2 runs (72 to 76 atoms): 104 to 119 s each on 16 vCPUs (AMD EPYC).", "optB88-vdW single point on a slab, with a search for lower electronic states, 2 runs (72 to 76 atoms): 31 to 50 s each on 16 vCPUs (AMD EPYC).", "RPBE single point on a slab, with a search for lower electronic states, 2 runs (72 to 76 atoms): 40 to 50 s each on 16 vCPUs (Intel Xeon).", "rev-vdW-DF2 force constants of an adsorbate by finite differences in the DFT code (76 atoms): 177 s on 16 vCPUs (AMD EPYC)."]}